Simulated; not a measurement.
{"formula": "YCoB5O10", "space_group": "P2_1/c", "property": "band gap", "method": {"name": "HSE06, without phonons or spin–orbit coupling", "program": "dft", "known_error": "In our tests on 44 magnetic insulators of 3d metals, HSE06 missed the measured gap, mostly an edge of absorption, by 0.7 eV on average, and was usually too wide."}, "notes": ["Excitations within a partly filled d shell can absorb light far below this gap.", "Coordinates of k are in the reciprocal axes of the conventional cell.", "The remaining notes are on the crystal's structure and ground state.", "r²SCAN+U can choose the wrong magnetic order, or give one to a crystal that really has none."], "caution": "The crystal's structure or ground state is in some doubt; see the notes after the results.", "structure": {"cell": {"a": 8.539, "b": 7.595, "c": 12.262, "beta": 130.3}, "sites": [["Y", "4e", 0.0564, 0.1846, 0.2405], ["Co", "4e", 0.4697, 0.5958, 0.8701], ["B", "4e", 0.085, 0.6745, 0.6035], ["B", "4e", 0.1511, 0.6006, 0.9919], ["B", "4e", 0.278, 0.0322, 0.0558], ["B", "4e", 0.3392, 0.5742, 0.2547], ["B", "4e", 0.4769, 0.1878, 0.9107], ["O", "4e", 0.0247, 0.7301, 0.9784], ["O", "4e", 0.0964, 0.1098, 0.9195], ["O", "4e", 0.1135, 0.5531, 0.8715], ["O", "4e", 0.1929, 0.7069, 0.2287], ["O", "4e", 0.2302, 0.5277, 0.6474], ["O", "4e", 0.3126, 0.0911, 0.8013], ["O", "4e", 0.3076, 0.5328, 0.1231], ["O", "4e", 0.3281, 0.6255, 0.5097], ["O", "4e", 0.4216, 0.1519, 0.4279], ["O", "4e", 0.4554, 0.1483, 0.1387]], "relaxed_in": "r²SCAN+U (U = 2.3 eV on Co)", "starting_structure": "a measured one from the Crystallography Open Database"}, "values": {"band_gap_eV": 5.05, "gap_type": "direct", "valence_top_at": "zone-boundary point k = (0.5, 0, 0)", "conduction_bottom_at": "zone-boundary point k = (0.5, 0, 0)", "least_direct_gap_eV": 5.05, "sizes_of_the_largest_moments_within_atomic_spheres_μB": {"Co": 2.63}}, "ground_state": {"method": "r²SCAN+U", "program": "dft", "energy_above_hull_meV_per_atom": 0, "band_gap_eV": 3.93, "magnetic_order": "ferromagnetic", "kind_of_order_is_decided_in_this_method": false}, "notes_on_the_results": {"notes": ["Both edges belong to the minority spin.", "The valence bands are as high at a point near k = (0.4, 0, −0.22), to within 0.01 eV.", "The remaining notes are on the crystal's structure and ground state.", "The magnetic order is undecided, since the lowest states are too close to rank with confidence."]}, "run_times": {"this_property": ["HSE06 single point with band energies (68 atoms, 12 k-points, bands at 10 k-points, spin-polarised): 3.5 min on 32 vCPUs (AMD EPYC)."]}}